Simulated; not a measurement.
{"formula": "Ba5CaMg6", "space_group": "Immm", "property": "optical response and colour of a metal", "method": {"name": "r²SCAN", "program": "dft", "known_error": "In our tests on 21 metals, its reflectance near 633 nm missed the measured one by 4 percentage points in the median, but by 19 to 28 in copper, TiN and AuAl₂, and in an earlier test by 38 in VN."}, "notes": ["The spectrum is that of independent particles, without local fields or spin–orbit coupling. The free electrons' damping isn't calculated, but taken as 0.1 eV. The transitions between bands are smeared by 0.1 eV, and their lifetimes, which would smooth peaks and dips, are left out.", "A reflectance is a flat surface's at normal incidence, and the colour is that of its mirror reflection in daylight. They and ε are means over polarisations. The film is free-standing and has that mean ε, and the sunlight is AM1.5G. The sphere is far smaller than the wavelength, and a value for a range is a mean over photon energy. The dip is the lowest clear local minimum from 390 to 750 nm, and its place is only rough.", "The lowest plasmon is taken as the first energy at which ε₁ rises through zero with an ε₂ under 2, or under 5 if that zero is sharp. The strongest peak of energy loss can lie far higher. Over 8 eV ε₁ often grazes zero, so the plasmon can be many eV wide, and another zero could have counted. Its energy hasn't been tested against measurement."], "structure": {"cell": {"a": 6.11, "b": 8.553, "c": 18.352}, "sites": [["Ba", "2a", 0, 0, 0], ["Ba", "4i", 0, 0, 0.3236], ["Ba", "4j", 0.5, 0, 0.1622], ["Ca", "2d", 0.5, 0, 0.5], ["Mg", "4h", 0, 0.2125, 0.5], ["Mg", "8l", 0, 0.2713, 0.1582]], "relaxed_in": "r²SCAN", "starting_structure": "a calculated one from the Alexandria database"}, "values": {"unscreened_plasma_energy_of_free_electrons_eV": 2.74, "least_unscreened_plasma_energy_over_polarisations_eV": 2.68, "polarisation_of_plasmon_and_onset": "none, as they are those of the mean ε", "lowest_plasmon_eV": 8.51, "interband_onset_eV": null, "reflectance_percent": {"450 nm": 54, "550 nm": 56, "633 nm": 53, "650 nm": 52}, "permittivity_at_633_nm": {"ε1": -3.3, "ε2": 14}, "dip_in_reflectance": {"wavelength_nm": 740, "reflectance_percent": 49}, "interband_ε2": {"0.5 eV": 63, "0.75 eV": 34, "1 eV": 16, "1.25 eV": 11, "1.5 eV": 10, "2 eV": 13, "3 eV": 6.6, "5 eV": 2.1}, "plasmonic_quality_−ε1/ε2_at_633_nm": 0.24, "colour_CIELAB": {"L*": 79, "a*": -2, "b*": 1, "C*": 2}, "sunlight_absorbed_by_an_opaque_piece_percent": 40, "daylight_through_a_10_nm_film_percent": 36, "width_of_hyperbolic_range_eV": 0.0, "absorption_of_a_small_sphere_in_water_um2_per_um3": {"400 to 700 nm": 29, "700 to 1350 nm": 10}, "mean_interband_ε2_from_800_to_2500_nm": 23}, "ground_state": {"method": "r²SCAN", "program": "dft", "energy_above_hull_meV_per_atom": 36, "magnetic_order": "none"}, "notes_on_the_results": {"notes": ["The free electrons' plasma energy is 2.74 eV (2.8 along a, 2.8 along b and 2.7 along c). With the transitions between bands, the lowest plasmon lies at 8.51 eV, where the mean ε₁ rises through zero and ε₂, with the free electrons' part, is 0.31.", "Up to 8 eV, the mean ε₂ of the transitions between bands has a local peak of 14 at 1.9 eV. It is already over 1 at 0.3 eV, the lowest energy that is looked at, so no onset is given. A clear window, in which it stays under 1 just above the plasmon, is looked for only where the plasmon lies under 5 eV.", "At 633 nm, depending on the polarisation, it reflects 55% along a, 51% along b and 52% along c, a contrast of 4 points.", "The absorption of a small sphere of it in water has no strong, clear peak between 0.5 and 5 eV, but rises to 148 μm² per μm³ by 5 eV. The sphere's plasmon needs ε₁ near −3.5 and a small ε₂."]}, "run_times": {"this_property": ["r²SCAN single point with independent-particle optics (12 atoms, 135 k-points, 216 bands, k·p interpolation between the k-points): 3.1 min on 4 vCPUs (AMD EPYC)."]}}